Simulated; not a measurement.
{"material": "amorphous SiO₂/largely crystalline HfO₂ with an oxide layer of 75% Y and 25% Sc", "family": "dipole layers between amorphous silica and largely crystalline hafnia", "design": {"dopant": "Y", "codopant": "Sc", "share": 25}, "added_cations_1e14_per_cm2": {"Sc": 1.81, "Y": 5.44}, "method": "Learned potentials made this structure. NEP89 quenched the two films, and PET-MAD relaxed them, and then, with every mass set to 25 u, melted the middle of the stack at 5000 K, held it at 3200 K for 4.5 ps, cooled it to 1400 K in 9 ps and then to 100 K, and relaxed it. r²SCAN at 500 eV (PAW, Γ point, dipole correction) then relaxed it for up to 12 steps, towards 0.12 eV/Å. Atoms tagged 0 stayed where the potentials put them, and those tagged 2 moved as one body. The undoped stacks' and crystalline oxides' values were calculated beforehand in the DFT code, with the same PAW files. A threshold shift is the vacuum step of a blank, which is the same stack with a layer of HfO₂, less this stack's.", "check_against_measurements": "This method missed its check: for six elements, differences between mean shifts were 0.32 V off, where 0.25 was allowed and predicting no change gives 0.44. That supports a large change's direction, and not its size. The other quantities are unchecked. Measured with Sc alone, in other stacks: −0.05 V for a whole film of its oxide, with fixed charge taken out (Adachi et al., ECS Transactions 11(4), 157, 2007). Measured with Y alone, in other stacks: −0.14 V for 0.1 nm of its oxide, and −0.22 V for 0.7 nm (Zheng et al., IEEE Transactions on Electron Devices, 2022).", "limits": "There is no silicon channel, gate metal or fixed charge, and the layer was put at the interface by hand. The potentials have no explicit long-range electrostatics. PET-MAD's energies favour large dipoles more than r²SCAN's do, so it probably exaggerates differences between layers. The slab's free faces can set its gap. The melt's height is fixed by an assumed volume for each oxide, which the added thickness mostly repeats.", "note": "This is one small glass. Its step scatters from glass to glass by 0.6 to 1.2 V, depending on the layer, so only the mean of many is a prediction. A state's shares are as the DFT code divides it among the atoms, and another division would give other shares.", "zero_of_the_shifts": "The blank only adds HfO₂ to HfO₂, which should shift nothing, yet its vacuum step lies 0.26 ± 0.05 V from that of the stack with no layer, for an unknown cause. So the zero of these shifts is unsure by about that much, and those from the blank were mostly more negative than the measured ones.", "threshold_shift_of_all_cells_V": {"mean": -0.371, "standard_error": 0.071, "cells": 128, "mean_from_the_stack_with_no_layer": -0.106}, "r2SCAN": {"vacuum_step_hafnia_less_silica_eV": -0.539, "slab_gap_eV": 3.943, "highest_filled_state_shares": {"O": 0.94, "Si": 0.0, "Hf": 0.05, "Y": 0.0, "Sc": 0.0}, "lowest_empty_state_shares": {"O": 0.52, "Si": 0.03, "Hf": 0.2, "Y": 0.19, "Sc": 0.07}, "threshold_shift_V": -0.412, "largest_force_left_eV_per_angstrom": 0.087, "dopants": {"Sc": {"effective_coordination_number": 5.55, "oxygen_bond_angstrom": 2.095, "share_of_its_oxygens_on_Si": 0.31, "share_of_its_oxygens_on_Hf": 0.85}, "Y": {"effective_coordination_number": 4.9, "oxygen_bond_angstrom": 2.268, "share_of_its_oxygens_on_Si": 0.5, "share_of_its_oxygens_on_Hf": 0.62}}, "Si_O_Si_bridges": 40, "oxygens_on_one_Si": 16, "O_O_bonds": 0}, "structure_from_the_learned_potentials": {"cell_angstrom": [10.5, 10.5, 29.0], "elements": "O O O O Si O O Si O O O Si O O Si O O Si O O O O O O O O O O Si O Si O Si O O Si O Si O O O O Si O Si O O Si O O Si Si Si O O Si O O O O O Si Si O Si Si O Si Si Si O O O O O O O O O O Hf Hf Hf Hf Hf O Hf O O Hf Hf O O O O O O O O Hf O O O Hf Hf O Hf O O Hf Hf O Hf O O Hf O O O O O O Hf O O Hf Hf Hf O O Hf Hf Hf O Hf O O O O O O O O O O O Y Y Y O O Sc O O O O Sc Y Y O Y O O O", "tags": "01000010101100001000110010110110011101110110101010101000111111100011011021212121222121112212122222112212122111122221211112211211211122221111122111111111111111111111", "positions_angstrom": [[1.927, 1.31, 7.743], [3.025, 1.723, 11.548], [3.949, 4.829, 5.971], [0.362, 1.265, 5.622], [1.901, 1.433, 6.11], [4.692, 8.739, 5.487], [7.474, 7.03, 9.718], [2.369, 4.428, 6.101], [5.282, 2.387, 12.743], [0.579, 6.617, 7.545], [8.286, 7.557, 17.526], [7.356, 6.044, 11.02], [9.398, 4.539, 7.322], [5.057, 4.369, 8.172], [8.849, 8.543, 6.167], [2.846, 0.21, 5.595], [6.536, 6.474, 12.297], [0.757, 1.27, 8.859], [10.086, 7.746, 5.446], [2.122, 8.178, 5.966], [7.996, 10.361, 17.431], [9.229, 3.295, 11.399], [7.41, 8.107, 5.534], [7.438, 3.297, 8.548], [5.103, 2.739, 10.11], [5.612, 6.641, 6.781], [4.618, 8.027, 9.725], [1.126, 0.225, 12.57], [5.364, 5.053, 6.741], [0.968, 4.294, 12.001], [4.299, 2.791, 11.502], [6.166, 9.104, 7.605], [8.04, 3.655, 7.071], [4.812, 6.474, 14.904], [0.097, 5.051, 9.657], [8.507, 8.228, 9.318], [9.86, 1.13, 8.054], [7.716, 8.881, 16.769], [0.758, 7.178, 12.296], [0.732, 2.612, 9.765], [2.357, 2.89, 5.548], [3.208, 9.613, 11.358], [9.78, 7.365, 11.644], [6.804, 4.389, 6.26], [0.965, 0.794, 14.101], [1.598, 4.3, 7.557], [7.846, 9.564, 9.988], [5.981, 8.136, 6.298], [7.79, 2.572, 13.846], [1.528, 5.65, 5.347], [6.594, 10.114, 10.861], [9.491, 1.085, 6.467], [6.075, 3.775, 9.304], [8.904, 10.156, 6.016], [3.611, 9.394, 7.793], [0.962, 7.053, 6.028], [8.928, 5.927, 11.598], [3.769, 7.215, 12.12], [8.969, 8.315, 12.661], [1.28, 0.182, 9.959], [6.625, 4.731, 10.464], [6.641, 1.587, 13.229], [4.32, 8.443, 11.278], [8.875, 8.168, 7.741], [4.966, 9.235, 8.684], [0.256, 5.11, 8.06], [5.762, 9.052, 11.86], [0.066, 3.76, 10.691], [3.306, 9.262, 6.194], [2.156, 0.32, 11.321], [5.458, 10.439, 9.702], [8.444, 2.309, 6.247], [2.594, 6.41, 23.591], [2.455, 5.615, 19.938], [2.59, 1.161, 23.594], [6.375, 2.213, 19.74], [6.092, 8.85, 23.65], [9.629, 5.121, 20.019], [4.339, 1.2, 21.64], [6.419, 2.953, 16.534], [9.593, 5.039, 22.12], [4.342, 2.453, 23.224], [0.843, 7.702, 23.222], [9.867, 3.937, 18.413], [7.841, 7.703, 23.221], [1.225, 7.883, 15.536], [0.619, 6.819, 19.461], [9.585, 0.154, 19.993], [7.841, 1.203, 21.639], [0.842, 2.452, 23.222], [0.865, 0.981, 19.436], [2.593, 8.85, 23.653], [7.277, 5.602, 15.17], [0.844, 3.924, 21.834], [0.838, 1.201, 21.638], [2.593, 3.602, 23.651], [9.591, 6.407, 23.592], [7.84, 6.452, 21.637], [0.822, 0.714, 17.49], [2.33, 5.888, 12.395], [6.09, 6.409, 23.592], [9.592, 3.598, 23.645], [2.713, 0.332, 19.918], [2.595, 10.289, 22.125], [8.967, 5.87, 16.302], [6.092, 1.16, 23.594], [6.092, 5.039, 22.121], [0.826, 2.893, 19.153], [5.034, 5.26, 17.42], [7.792, 6.638, 19.484], [1.439, 9.497, 16.768], [7.842, 9.176, 21.834], [6.092, 10.289, 22.124], [9.593, 8.847, 23.645], [6.093, 3.601, 23.648], [7.754, 0.764, 19.422], [4.34, 6.45, 21.635], [7.952, 5.088, 18.069], [6.201, 5.149, 20.026], [4.677, 0.651, 17.859], [5.993, 10.211, 19.858], [4.342, 3.923, 21.834], [4.342, 7.701, 23.222], [3.412, 9.331, 16.525], [0.354, 2.316, 14.059], [7.843, 2.453, 23.222], [4.904, 9.024, 18.248], [4.434, 1.631, 19.592], [4.342, 9.174, 21.835], [1.153, 8.444, 18.389], [5.521, 4.658, 15.655], [4.345, 5.863, 19.346], [9.594, 10.288, 22.122], [0.846, 9.175, 21.835], [2.593, 5.038, 22.122], [7.842, 3.925, 21.833], [5.984, 7.565, 19.229], [4.268, 3.489, 19.04], [0.17, 10.198, 14.975], [9.424, 7.694, 19.885], [8.295, 8.59, 15.266], [9.593, 1.156, 23.594], [0.841, 6.45, 21.637], [3.669, 7.396, 18.192], [3.596, 4.172, 12.001], [9.791, 6.146, 14.526], [4.465, 1.098, 15.768], [6.569, 7.517, 14.064], [8.25, 1.916, 16.086], [6.232, 0.674, 14.519], [4.093, 3.271, 15.224], [6.396, 3.742, 18.493], [6.084, 8.791, 16.647], [2.309, 5.403, 14.241], [0.155, 5.758, 17.7], [8.513, 2.355, 18.338], [10.147, 8.169, 14.29], [2.467, 3.215, 13.848], [3.07, 6.9, 16.063], [9.882, 7.955, 10.138], [9.417, 4.067, 13.394], [2.49, 1.05, 14.673], [9.408, 3.836, 16.221], [7.08, 0.774, 11.869]]}, "structure_after_r2SCAN": {"cell_angstrom": [10.5, 10.5, 29.0], "elements": "O O O O Si O O Si O O O Si O O Si O O Si O O O O O O O O O O Si O Si O Si O O Si O Si O O O O Si O Si O O Si O O Si Si Si O O Si O O O O O Si Si O Si Si O Si Si Si O O O O O O O O O O Hf Hf Hf Hf Hf O Hf O O Hf Hf O O O O O O O O Hf O O O Hf Hf O Hf O O Hf Hf O Hf O O Hf O O O O O O Hf O O Hf Hf Hf O O Hf Hf Hf O Hf O O O O O O O O O O O Y Y Y O O Sc O O O O Sc Y Y O Y O O O", "tags": "01000010101100001000110010110110011101110110101010101000111111100011011021212121222121112212122222112212122111122221211112211211211122221111122111111111111111111111", "positions_angstrom": [[1.927, 1.31, 7.743], [2.945, 1.617, 11.492], [3.949, 4.829, 5.971], [0.362, 1.265, 5.622], [1.901, 1.433, 6.11], [4.692, 8.739, 5.487], [7.475, 6.829, 9.578], [2.369, 4.428, 6.101], [5.224, 2.193, 12.628], [0.579, 6.617, 7.545], [8.23, 7.322, 17.38], [7.299, 5.939, 10.946], [9.398, 4.539, 7.322], [5.057, 4.369, 8.172], [8.849, 8.543, 6.167], [2.846, 0.21, 5.595], [6.442, 6.516, 12.132], [0.757, 1.27, 8.859], [10.086, 7.746, 5.446], [2.122, 8.178, 5.966], [7.919, 10.127, 17.288], [9.209, 3.19, 11.328], [7.41, 8.107, 5.534], [7.438, 3.297, 8.548], [5.035, 2.637, 10.011], [5.612, 6.641, 6.781], [4.657, 7.984, 9.686], [1.072, 0.053, 12.499], [5.364, 5.053, 6.741], [0.935, 4.188, 11.989], [4.241, 2.662, 11.414], [6.166, 9.104, 7.605], [8.04, 3.655, 7.071], [4.772, 6.252, 14.747], [0.099, 5.013, 9.654], [8.474, 8.088, 9.292], [9.86, 1.13, 8.054], [7.665, 8.651, 16.633], [0.716, 7.006, 12.23], [0.784, 2.602, 9.75], [2.357, 2.89, 5.548], [3.159, 9.517, 11.247], [9.743, 7.202, 11.583], [6.804, 4.389, 6.26], [0.89, 0.623, 14.025], [1.598, 4.3, 7.557], [7.776, 9.377, 9.994], [5.981, 8.136, 6.298], [7.703, 2.462, 13.757], [1.528, 5.65, 5.347], [6.567, 10.008, 10.854], [9.491, 1.085, 6.467], [6.042, 3.702, 9.29], [8.904, 10.156, 6.016], [3.611, 9.394, 7.793], [0.962, 7.053, 6.028], [8.85, 5.79, 11.551], [3.696, 7.136, 12.059], [8.932, 8.174, 12.568], [1.206, 0.114, 9.907], [6.549, 4.588, 10.52], [6.598, 1.448, 13.138], [4.283, 8.358, 11.235], [8.875, 8.168, 7.741], [4.966, 9.235, 8.684], [0.256, 5.11, 8.06], [5.672, 9.025, 11.867], [0.046, 3.704, 10.669], [3.306, 9.262, 6.194], [2.094, 0.204, 11.26], [5.456, 10.423, 9.702], [8.444, 2.309, 6.247], [2.519, 6.105, 23.403], [2.387, 5.337, 19.741], [2.515, 0.856, 23.406], [6.282, 1.97, 19.594], [6.017, 8.545, 23.462], [9.545, 4.826, 19.832], [4.264, 0.895, 21.452], [6.335, 2.713, 16.37], [9.518, 4.734, 21.932], [4.268, 2.148, 23.036], [0.768, 7.397, 23.034], [9.795, 3.667, 18.224], [7.766, 7.398, 23.034], [1.255, 7.722, 15.311], [0.563, 6.541, 19.286], [9.505, -0.114, 19.806], [7.766, 0.898, 21.451], [0.768, 2.147, 23.035], [0.78, 0.717, 19.265], [2.518, 8.545, 23.466], [7.246, 5.375, 14.967], [0.769, 3.619, 21.646], [0.763, 0.896, 21.45], [2.518, 3.296, 23.464], [9.516, 6.102, 23.404], [7.765, 6.147, 21.449], [0.772, 0.496, 17.317], [2.314, 5.753, 12.36], [6.016, 6.104, 23.404], [9.518, 3.293, 23.457], [2.638, 0.066, 19.713], [2.52, 9.984, 21.937], [8.909, 5.656, 16.175], [6.017, 0.855, 23.406], [6.017, 4.734, 21.933], [0.734, 2.627, 18.996], [4.985, 5.036, 17.243], [7.727, 6.369, 19.324], [1.411, 9.283, 16.614], [7.767, 8.87, 21.646], [6.017, 9.984, 21.936], [9.518, 8.542, 23.457], [6.018, 3.296, 23.461], [7.673, 0.529, 19.27], [4.265, 6.145, 21.447], [7.871, 4.838, 17.882], [6.13, 4.88, 19.842], [4.659, 0.426, 17.699], [5.938, 9.943, 19.684], [4.267, 3.618, 21.646], [4.267, 7.396, 23.034], [3.384, 9.106, 16.404], [0.278, 2.14, 13.968], [7.768, 2.148, 23.034], [4.867, 8.783, 18.097], [4.349, 1.395, 19.421], [4.267, 8.868, 21.647], [1.089, 8.17, 18.184], [5.487, 4.446, 15.484], [4.276, 5.603, 19.176], [9.519, 9.983, 21.934], [0.771, 8.87, 21.647], [2.518, 4.733, 21.934], [7.767, 3.62, 21.645], [5.949, 7.324, 19.068], [4.185, 3.236, 18.825], [0.074, 10.028, 14.876], [9.377, 7.399, 19.72], [8.264, 8.394, 15.141], [9.518, 0.851, 23.407], [0.766, 6.144, 21.449], [3.624, 7.167, 18.07], [3.566, 4.051, 11.92], [9.762, 5.972, 14.424], [4.432, 0.94, 15.641], [6.51, 7.369, 14.0], [8.168, 1.667, 15.927], [6.229, 0.505, 14.414], [4.044, 3.086, 15.059], [6.325, 3.482, 18.318], [6.039, 8.522, 16.475], [2.273, 5.229, 14.189], [0.086, 5.501, 17.527], [8.414, 2.118, 18.17], [10.108, 8.007, 14.182], [2.381, 3.04, 13.746], [3.054, 6.707, 15.939], [9.854, 7.798, 10.085], [9.341, 3.92, 13.361], [2.416, 0.874, 14.593], [9.327, 3.606, 16.044], [7.128, 0.668, 11.806]]}, "run_times": ["melt and quench of 2 cells with the learned potential PET-MAD, 64 runs (164 atoms): 2,374 to 6,176 s each on 4 vCPUs (AMD EPYC, Intel Xeon).", "r²SCAN relaxation, 128 runs (164 atoms): 116 to 1,543 s each on 16 vCPUs (AMD EPYC, Intel Xeon).", "HSE06 single point, 4 runs (164 atoms): 417 to 856 s each on 16 vCPUs (AMD EPYC, Intel Xeon)."]}